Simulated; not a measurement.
{"material": "amorphous Sb₄₆Te₅₄", "family": "selector and phase-change alloys", "design": {"base": "Te", "second": "Sb", "second_percent": 46, "third": null, "third_percent": 0, "fourth": null, "fourth_percent": 0}, "nominal_atomic_percent": {"Sb": 46.0, "Te": 54.0}, "method": "One cell of this glass, which learned potentials quenched from the melt and DFT then relaxed. One cell's values scatter about the glass's. The melts were cooled under a load, which was chosen to bring six trial glasses near their measured densities. So fast a quench leaves more disorder than a real glass has, and the composition may really crystallise or unmix. The cells were relaxed in r²SCAN+rVV10 at one k-point, without spin, first by VASP and then more tightly by our DFT code, which moved this cell's atoms by up to 0.71 Å. The density, the neighbours, the spectrum and HSE06's levels are our DFT code's, of the cells as it left them. The moduli, the formation energy and any dielectric constant are VASP's, of the cells as VASP had left them. A cell counts as relaxed if no force is over 0.15 eV/Å. A learned potential proposes how the ions follow a strain or a field, and directions in which it slides are pinned. That can leave one cell's modulus a fifth too high. The moduli are Voigt's averages, an upper bound. Neighbours are counted within 0.4 Å of the sum of their covalent radii but not across four-membered rings, and their means are over the atoms. The mean bond length averages each kind of bond's median. The formation energy is from the elements' crystals and molecules, whose runs had their own cutoff and k-meshes, with no correction. The electrons' responses are plain r²SCAN's. The spectrum is our DFT code's, of independent electrons on a 2×2×2 mesh, with the empty bands raised by HSE06's shift. Tauc's line is fitted where α is 100,000 to 400,000 per cm. The index is at 1550 nm, from that spectrum alone. The index leaves out the defects' absorption, below the Tauc gap or under 0.25 eV in r²SCAN. A nearly gapless cell's index can be a fifth from the others'. In plain r²SCAN this cell's gap is 0.38 eV at Γ, but it has none on the spectrum's mesh, so a gap at Γ overstates its band gap.", "check_against_measurements": {"summary": "Against measurements on chalcogenide films and glasses, this method's mean error, and its root-mean-square error in a change, were: density 3% low and 4% (32 cases, and 1 with no value); Young's modulus 14% low and 20% (32 cases); index 7% high and 11% (18 cases); dielectric constant κ 4% high and 24% (8 cases, and 2 with no value); Tauc gap 22% low and 29% (27 cases). Over amorphous materials of all sorts, they were 1% high and 2% for 50 bond lengths, and 1% high and 13% for 53 coordination numbers. Between like materials the Tauc gap did no better than predicting no change. There were too few cases to judge dielectric constant κ. No formation energy or thermal conductivity was compared. The check didn't have our DFT code's relaxation, spectra and levels, so the errors with those are untested.", "properties": {"density": {"bar": "met", "least_change_taken_as_resolved": "10%"}, "Young's modulus": {"bar": "missed, with an error in a change of 20%, against a bar of 13% and 44% for predicting no change", "least_change_taken_as_resolved": "22%"}, "refractive index": {"bar": "missed, with an error in a change of 11%, against a bar of 3.5% and 22% for predicting no change", "least_change_taken_as_resolved": "13%"}, "mean bond length": {"bar": "missed, with an error in a change of 2.7% among films, against a bar of 2% and 22% for predicting no change", "least_change_taken_as_resolved": "4%"}, "mean coordination number": {"bar": "missed, with an error in a change of 13% (15% among films), against a bar of 10% and 69% for predicting no change", "least_change_taken_as_resolved": "17%"}}, "failed": {"Tauc gap, between like materials": "an error in a change of 29%, against a bar of 9% and 24% for predicting no change"}}, "atoms_in_the_cell": {"Sb": 46, "Te": 54}, "density_g_per_cm3": 5.876, "youngs_modulus_gpa": null, "mean_coordination": 2.76, "mean_bond_length_angstrom": 2.899, "formation_energy_ev_per_atom": 0.014, "refractive_index": 5.225, "tauc_gap_ev": 0.556, "bulk_modulus_gpa": null, "shear_modulus_gpa": null, "hse06_gap_between_levels_at_gamma_ev": 0.571, "failures": ["It gave no response to a field. As VASP had left it, its gap in r²SCAN is under 0.25 eV, which is too narrow for a finite field."], "structure_from_the_learned_potential": {"cubic_cell_side_angstrom": 15.008, "positions_angstrom": {"Sb": [[9.371, 1.235, 4.598], [8.143, 9.165, 13.175], [11.787, 4.57, 1.845], [2.615, 10.836, 7.746], [11.63, 2.038, 8.022], [0.266, 12.008, 12.19], [3.109, 2.666, 6.303], [4.136, 7.448, 10.872], [2.391, 9.493, 11.848], [7.931, 5.701, 0.554], [13.269, 8.951, 5.673], [4.606, 8.245, 6.638], [14.834, 13.948, 1.233], [13.661, 11.331, 1.806], [0.025, 3.967, 14.61], [5.89, 2.253, 2.619], [3.576, 6.862, 4.219], [1.069, 13.3, 7.968], [4.812, 11.069, 1.865], [3.502, 14.608, 7.074], [3.614, 3.207, 12.516], [7.172, 2.125, 13.307], [11.219, 9.707, 10.419], [4.092, 11.365, 10.172], [10.615, 12.068, 1.32], [0.324, 4.796, 10.561], [10.218, 11.539, 5.589], [1.971, 12.663, 14.866], [7.435, 14.67, 9.868], [11.304, 13.165, 8.305], [10.081, 13.374, 12.377], [8.386, 6.967, 6.927], [8.645, 5.639, 4.354], [1.302, 8.695, 0.031], [10.858, 5.962, 12.223], [6.054, 3.143, 6.598], [5.914, 4.697, 4.207], [14.968, 7.301, 2.145], [0.265, 1.034, 11.823], [7.904, 0.206, 0.564], [12.104, 5.942, 8.472], [1.852, 10.731, 2.068], [3.758, 14.021, 4.198], [5.407, 1.692, 9.583], [4.393, 7.552, 14.972], [0.265, 3.511, 3.782]], "Te": [[10.842, 10.638, 13.199], [4.963, 0.39, 12.137], [8.985, 2.526, 2.095], [0.137, 1.205, 5.87], [10.629, 14.739, 14.92], [9.221, 13.388, 3.451], [13.027, 11.748, 5.149], [2.043, 13.792, 10.589], [7.142, 9.193, 5.711], [13.599, 11.476, 9.786], [9.378, 3.69, 6.236], [0.592, 9.176, 8.964], [13.017, 5.158, 4.381], [9.845, 7.816, 15.007], [1.898, 5.665, 12.882], [13.954, 3.822, 7.874], [1.116, 13.065, 3.951], [8.987, 7.605, 10.814], [13.365, 3.262, 12.173], [13.935, 9.987, 14.25], [5.992, 9.259, 9.692], [6.595, 0.583, 5.093], [13.373, 2.263, 1.506], [12.461, 0.501, 5.651], [5.038, 11.467, 4.618], [1.426, 8.831, 4.399], [5.802, 5.927, 7.858], [6.512, 6.607, 13.271], [1.729, 5.211, 5.8], [7.732, 11.317, 0.506], [10.275, 4.298, 9.9], [2.148, 2.641, 9.914], [9.711, 9.837, 3.297], [9.247, 11.744, 9.705], [5.57, 12.924, 7.885], [2.354, 6.865, 8.743], [13.597, 14.034, 13.362], [9.516, 3.928, 14.002], [1.829, 5.204, 1.778], [9.17, 14.977, 7.583], [13.158, 6.248, 14.958], [5.142, 3.788, 0.133], [10.909, 9.055, 7.26], [5.915, 8.149, 2.243], [4.537, 10.121, 13.665], [9.274, 1.205, 11.489], [6.343, 3.979, 10.854], [3.075, 1.983, 3.522], [7.364, 12.999, 13.324], [11.896, 8.131, 3.298], [1.831, 1.527, 14.158], [4.257, 13.881, 0.931], [13.264, 7.233, 10.739], [12.615, 0.151, 9.892]]}}, "structure_relaxed_by_dft": {"cubic_cell_side_angstrom": 15.226, "positions_angstrom": {"Sb": [[9.201, 1.264, 4.553], [8.389, 9.328, 13.314], [11.902, 4.544, 1.819], [2.751, 10.996, 7.955], [11.826, 1.963, 8.272], [0.184, 12.067, 12.232], [3.004, 2.818, 6.461], [4.283, 7.6, 11.072], [2.529, 9.632, 12.039], [8.253, 5.898, 0.485], [13.248, 8.609, 6.157], [4.741, 8.361, 6.702], [14.913, 14.075, 0.818], [13.892, 11.39, 1.538], [15.15, 4.044, 14.803], [5.778, 2.475, 2.538], [3.624, 7.1, 4.261], [1.183, 13.413, 8.151], [4.901, 11.422, 1.874], [3.577, 14.81, 7.27], [3.632, 3.336, 12.892], [7.271, 2.127, 13.453], [11.399, 9.809, 10.512], [4.213, 11.506, 10.401], [10.859, 12.172, 1.285], [0.307, 4.899, 10.766], [10.966, 11.891, 5.46], [2.033, 12.834, 14.905], [7.486, 14.872, 9.9], [11.383, 13.347, 8.505], [10.095, 13.604, 12.586], [8.484, 6.988, 6.86], [8.626, 5.627, 4.299], [1.302, 8.802, 0.241], [11.193, 5.909, 12.315], [5.895, 3.289, 6.679], [5.868, 4.792, 4.264], [15.042, 7.589, 2.405], [0.319, 1.045, 11.85], [7.909, 0.158, 0.437], [12.308, 5.862, 8.438], [1.82, 11.044, 1.969], [3.746, 14.241, 4.378], [5.41, 1.707, 9.809], [4.48, 7.7, 0.047], [0.333, 3.769, 3.769]], "Te": [[11.084, 10.889, 13.357], [5.17, 0.323, 12.318], [8.817, 2.559, 2.062], [0.146, 0.716, 5.322], [10.661, 14.939, 15.137], [11.298, 13.932, 3.389], [13.715, 11.253, 5.334], [2.044, 13.976, 10.807], [7.295, 9.276, 5.77], [13.852, 11.579, 9.843], [9.591, 3.636, 6.047], [0.764, 9.252, 9.025], [13.086, 5.196, 4.362], [10.056, 8.05, 15.209], [1.945, 5.738, 13.083], [14.176, 3.704, 8.118], [0.969, 13.503, 4.02], [9.198, 7.708, 11.065], [13.574, 3.401, 12.377], [14.139, 9.949, 14.314], [6.151, 9.434, 9.906], [6.449, 0.758, 5.118], [13.618, 2.337, 1.481], [12.726, 0.26, 6.081], [5.145, 11.762, 4.635], [1.406, 8.962, 4.509], [5.917, 6.09, 7.954], [6.643, 6.847, 13.591], [1.741, 5.359, 5.913], [7.836, 11.5, 0.729], [10.442, 4.356, 9.987], [2.188, 2.703, 10.224], [9.95, 10.169, 3.42], [9.341, 11.913, 9.946], [5.721, 13.16, 8.051], [2.529, 6.957, 8.935], [13.716, 14.082, 13.409], [9.703, 4.069, 14.095], [1.633, 5.469, 1.88], [9.325, 15.194, 7.658], [13.284, 6.284, 0.027], [4.909, 4.241, 0.329], [10.932, 9.376, 7.533], [5.892, 8.376, 2.379], [4.595, 10.267, 13.93], [9.317, 1.27, 11.718], [6.26, 4.051, 11.007], [2.938, 2.085, 3.675], [7.408, 13.099, 13.664], [11.669, 7.875, 3.854], [1.746, 1.471, 14.285], [4.225, 14.158, 0.877], [13.479, 7.311, 10.587], [12.544, 0.056, 10.269]]}}, "structure_as_vasp_had_left_it": {"cubic_cell_side_angstrom": 15.22, "positions_angstrom": {"Sb": [[9.265, 1.313, 4.638], [8.449, 9.392, 13.328], [11.896, 4.58, 1.797], [2.78, 10.94, 7.967], [11.876, 1.925, 8.15], [0.214, 12.087, 12.298], [3.012, 2.807, 6.378], [4.257, 7.554, 11.116], [2.519, 9.622, 12.067], [8.219, 5.949, 0.513], [13.31, 8.776, 5.998], [4.685, 8.317, 6.818], [14.818, 14.068, 0.951], [13.752, 11.393, 1.644], [15.177, 4.052, 14.769], [5.838, 2.44, 2.586], [3.554, 7.092, 4.339], [1.236, 13.399, 8.176], [4.831, 11.352, 1.974], [3.614, 14.826, 7.321], [3.647, 3.315, 12.863], [7.341, 2.215, 13.476], [11.429, 9.787, 10.486], [4.257, 11.468, 10.412], [10.783, 12.115, 1.217], [0.342, 4.873, 10.724], [10.562, 11.772, 5.451], [1.956, 12.839, 15.026], [7.52, 14.864, 9.957], [11.404, 13.332, 8.401], [10.105, 13.648, 12.512], [8.463, 7.029, 6.927], [8.642, 5.686, 4.338], [1.313, 8.882, 0.25], [11.255, 5.862, 12.221], [5.91, 3.285, 6.665], [5.877, 4.821, 4.261], [15.039, 7.53, 2.329], [0.358, 1.027, 11.851], [7.963, 0.182, 0.48], [12.356, 5.851, 8.347], [1.871, 11.037, 2.108], [3.747, 14.236, 4.383], [5.497, 1.75, 9.798], [4.476, 7.716, 0.033], [0.292, 3.686, 3.725]], "Te": [[11.113, 10.933, 13.309], [5.103, 0.5, 12.359], [8.943, 2.525, 2.101], [0.234, 0.685, 5.564], [10.679, 14.914, 15.101], [10.586, 13.85, 3.409], [13.388, 11.497, 5.238], [2.126, 13.934, 10.842], [7.226, 9.309, 5.847], [13.883, 11.576, 9.859], [9.539, 3.726, 6.152], [0.737, 9.254, 9.039], [13.118, 5.217, 4.343], [10.064, 8.081, 0.046], [1.861, 5.77, 13.074], [14.22, 3.67, 8.053], [0.981, 13.424, 4.018], [9.251, 7.672, 11.058], [13.599, 3.348, 12.346], [14.115, 10.008, 14.368], [6.175, 9.347, 9.955], [6.51, 0.703, 5.086], [13.592, 2.34, 1.498], [12.737, 0.335, 5.848], [4.97, 11.69, 4.757], [1.324, 8.935, 4.549], [5.898, 6.012, 7.994], [6.663, 6.905, 13.569], [1.709, 5.336, 5.904], [7.813, 11.468, 0.486], [10.491, 4.327, 9.894], [2.235, 2.691, 10.18], [9.815, 10.049, 3.277], [9.401, 11.887, 9.878], [5.757, 13.156, 8.098], [2.506, 6.927, 8.955], [13.743, 14.14, 13.435], [9.697, 4.115, 14.126], [1.677, 5.415, 1.871], [9.292, 15.187, 7.697], [13.319, 6.291, 15.194], [5.128, 4.114, 0.192], [10.961, 9.257, 7.502], [5.919, 8.344, 2.352], [4.574, 10.293, 13.956], [9.378, 1.314, 11.691], [6.414, 4.054, 11.085], [3.006, 2.079, 3.577], [7.395, 13.188, 13.543], [11.684, 7.912, 3.76], [1.791, 1.482, 14.289], [4.183, 14.139, 0.967], [13.492, 7.267, 10.565], [12.647, 0.023, 10.135]]}}, "notes_on_the_results": {"why_null": "Values of youngs_modulus_gpa, bulk_modulus_gpa and shear_modulus_gpa that aren't known to be sound are left out."}, "run_times": ["melt and quench on a learned NEP in LAMMPS, and an anneal on PET-MAD-S 1.6, 6 runs (100 atoms): 1,187 to 1,518 s each on 4 vCPUs (AMD EPYC).", "r²SCAN+rVV10 relaxation in our DFT code, 6 runs (100 atoms): 64 to 255 s each on 8 vCPUs (AMD EPYC).", "r²SCAN optical spectrum and HSE06 levels in our DFT code, 6 runs (100 atoms): 132 to 226 s each on 16 vCPUs (AMD EPYC)."]}